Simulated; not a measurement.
{"formula": "Ca3Pd2Bi3", "space_group": "Cmcm", "property": "electric field gradients and quadrupole couplings", "method": {"name": "r²SCAN+rVV10", "program": "our DFT code", "known_error": "In our tests on 74 crystals, 83 quadrupole couplings of various elements lay typically 10% from the measured ones, and within 25% four times in five, though small ones can be far off."}, "notes": ["The gradients are for atoms at rest. Vzz is the tensor's principal value of largest size. A coupling is the size of eQVzz/h, for the isotope's tabulated quadrupole moment Q (Stone, IAEA, INDC(NDS)-0833, 2021, and for Bi arXiv:2503.19488). A site's number counts its element's sites in the structure's order. The gradients are calculated with harder PAW data than usual, which can change the gradients at elements other than Bi by about a tenth.", "Spin–orbit coupling is left out, which can move the gradients at and beside Bi. In our tests it moved some heavy elements' by next to nothing, and Bi's in Bi₂Se₃ by over half.", "The gradient at Pd is what is left of large parts that cancel. In our repeats of gradients over 0.3 × 10²¹ V/m² that passed our other checks, our DFT code's and VASP's sizes differed by over a quarter at 3 of 36 sites of Pd and 12 of 55 of Pt."], "caution": "Some of these results are doubtful; see the notes after them.", "values": {"sites": {"Ca1": {"Vzz_1e21_V_per_m2": 0.92, "asymmetry": 0.32, "isotope": "43Ca", "quadrupole_coupling_size_MHz": 0.91, "highest_NQR_line_MHz": 0.193}, "Ca2": {"Vzz_1e21_V_per_m2": 0.78, "asymmetry": 0.68, "isotope": "43Ca", "quadrupole_coupling_size_MHz": 0.773, "highest_NQR_line_MHz": 0.158}, "Pd": {"Vzz_1e21_V_per_m2": 4.84, "asymmetry": 0.79, "isotope": "105Pd", "quadrupole_coupling_size_MHz": 77.2, "highest_NQR_line_MHz": 21.1}, "Bi1": {"Vzz_1e21_V_per_m2": -16.7, "asymmetry": 0.56, "Vzz_axis": "along a", "isotope": "209Bi", "quadrupole_coupling_size_MHz": 171, "highest_NQR_line_MHz": 27.7}, "Bi2": {"Vzz_1e21_V_per_m2": 60.8, "asymmetry": 0.18, "Vzz_axis": "along b", "isotope": "209Bi", "quadrupole_coupling_size_MHz": 621, "highest_NQR_line_MHz": 103}}}, "structure": {"cell": {"a": 4.654, "b": 11.337, "c": 15.738}, "sites": [["Ca", "4c", 0, 0.1436, 0.25], ["Ca", "8f", 0, 0.417, 0.1105], ["Pd", "8f", 0, 0.2972, 0.6078], ["Bi", "4c", 0, 0.8502, 0.25], ["Bi", "8f", 0, 0.1284, 0.0346]], "relaxed_in": "r²SCAN+rVV10", "starting_structure": "a calculated one from the Alexandria database"}, "ground_state": {"method": "r²SCAN+rVV10", "program": "our DFT code", "energy_above_hull_meV_per_atom": 24, "magnetic_order": "none"}, "notes_on_the_results": {"notes": ["By Löwdin's projections, Bi1's p orbital along the axis of Vzz holds 1.40 electrons, and the two across it 1.32 each on average; Bi2's p orbital along the axis of Vzz holds 1.01 electrons, and the two across it 1.31 each on average. These counts move charge from anions to cations, so they compare only between sites with like neighbours, and to about 0.03 electron. In our tests such counts followed large changes of a gradient, but not always those of about 10%.", "At Ca1, Ca2 and Pd, a coarser mesh of k-points may change the gradient by up to a quarter, or by 0.04 × 10²¹ V/m² where it is small."]}, "run_times": {"this_property": ["Our DFT code, r²SCAN+rVV10 single point with electric field gradients, 2 runs (16 atoms, 800 eV cutoff): 53 s (288 k-points) and 1.9 min (480 k-points) on 16 vCPUs (AMD EPYC).", "Our DFT code, r²SCAN+rVV10 single point (16 atoms, 288 k-points): 32 s on 16 vCPUs (AMD EPYC).", "Together these used 54 vCPU-minutes."]}}